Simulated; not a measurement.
{"formula": "Ba4Fe3MoO12", "space_group": "P4/mmm", "property": "Bader charges", "method": {"name": "r²SCAN+U (U = 2.5 eV on Fe and 2.7 eV on Mo), with Bader's analysis of the density", "program": "our DFT code", "known_error": "In our tests on over 100 crystals, our DFT code's and VASP's mean charges of an element differed by 0.01 e in the median, and by about 0.3 e at most, in perchlorates, where our DFT code's match a calculation with all the electrons."}, "notes": ["Sites are numbered by element in the order of the structure's list, and are given only where an element's atoms differ by 0.05 e or more.", "A Bader charge is not an oxidation state: in a salt it's usually smaller, and in an alloy it also counts how the atoms share the space.", "Our own script averages the atoms' charges, and gives any maximum of the density on a bond between two like atoms of a non-metal or metalloid to those atoms.", "The remaining notes are on the crystal's structure and ground state.", "In our tests on oxides, the gap in r²SCAN with a U missed measured ones by 0.5 eV on average, and was about as often too wide as too narrow.", "r²SCAN+U can choose the wrong magnetic order, or give one to a crystal that really has none."], "values": {"mean_charges_e": {"Ba": 1.59, "Fe": 1.92, "Mo": 2.87, "O": -1.25}, "charges_of_unlike_sites_e": {"O1": -1.3, "O2": -1.23, "O3": -1.24, "O4": -1.24}, "mean_basin_volumes_Å3": {"Ba": 20.5, "Fe": 7.6, "Mo": 8.2, "O": 12.2}}, "structure": {"cell": {"a": 5.647, "c": 8.127}, "sites": [["Ba", "4i", 0, 0.5, 0.241], ["Fe", "1a", 0, 0, 0], ["Fe", "1b", 0, 0, 0.5], ["Fe", "1c", 0.5, 0.5, 0], ["Mo", "1d", 0.5, 0.5, 0.5], ["O", "2g", 0, 0, 0.2469], ["O", "2h", 0.5, 0.5, 0.266], ["O", "4j", 0.2603, 0.2603, 0], ["O", "4k", 0.2584, 0.2584, 0.5]], "relaxed_in": "r²SCAN+U (U = 2.5 eV on Fe and 2.7 eV on Mo)", "starting_structure": "a guess, made by putting other elements into another crystal's structure, and relaxing or resizing it with learned potentials"}, "ground_state": {"method": "r²SCAN+U", "program": "our DFT code", "energy_above_hull_meV_per_atom": 19, "magnetic_order": "ferrimagnetic"}, "run_times": {"this_property": ["Our DFT code, r²SCAN+U single point with Bader charges (20 atoms, 150 k-points, spin-polarised): 15 s on 16 vCPUs (AMD EPYC)."]}}